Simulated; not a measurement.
{"formula": "Zn2MoO4(TeO3)", "space_group": "P2_1", "property": "relaxed structure and ground state", "method": {"name": "PBE+D3", "program": "dft", "in_general": "The crystal is relaxed with density functional theory in a plane-wave PAW code, using PBE+D3, with spin. That is PBE, a GGA functional, with the D3(BJ) correction for dispersion forces. DFT starts from a learned potential's guess (PET-MAD or PET-OMat) where that lies near the starting structure, and from the starting structure too where the guess goes far. A few collinear magnetic orders are tried wherever a moment survives, and the relaxation keeps the starting symmetry unless such an order lowers it. All this is at 0 K, for perfectly ordered crystals, without zero-point energy, spin–orbit coupling or a Hubbard U."}, "caution": "Some of these results are doubtful; see the notes after them.", "structure": {"cell": {"a": 5.18, "b": 8.493, "c": 7.283, "beta": 99.96}, "sites": [["Zn", "2a", 0.0211, 0, 0.2595], ["Zn", "2a", 0.4467, 0.1781, 0.9845], ["Mo", "2a", 0.4201, 0.6713, 0.4839], ["Te", "2a", 0.0105, 0.8894, 0.8526], ["O", "2a", 0.1886, 0.3484, 0.9544], ["O", "2a", 0.2076, 0.6987, 0.8646], ["O", "2a", 0.2196, 0.5202, 0.5497], ["O", "2a", 0.2423, 0.849, 0.4484], ["O", "2a", 0.252, 0.9907, 0.0462], ["O", "2a", 0.287, 0.1958, 0.3444], ["O", "2a", 0.5007, 0.1108, 0.7331]], "relaxed_in": "PBE+D3", "starting_structure": "a measured one from the Crystallography Open Database", "before_relaxation": {"space_group": "P2_1", "cell": {"a": 5.178, "b": 8.409, "c": 7.241, "beta": 99.35}, "sites": [["Zn", "2a", 0.022, 0, 0.2605], ["Zn", "2a", 0.4488, 0.1796, 0.9894], ["Mo", "2a", 0.4222, 0.6718, 0.4842], ["Te", "2a", 0.0161, 0.8909, 0.855], ["O", "2a", 0.1885, 0.3497, 0.9567], ["O", "2a", 0.2038, 0.6986, 0.8655], ["O", "2a", 0.2233, 0.5185, 0.551], ["O", "2a", 0.2439, 0.848, 0.4499], ["O", "2a", 0.2551, 0.9883, 0.0461], ["O", "2a", 0.2916, 0.1963, 0.3427], ["O", "2a", 0.4939, 0.1125, 0.7319]]}}, "values": {"volume_Å3_per_atom": 14.35, "density_g_per_cm3": 4.91, "formation_energy_eV_per_atom": -1.553, "band_gap_eV": 3.35, "least_direct_gap_eV": 3.4, "magnetic_order": "none"}, "measured": ["Measured at 293 K: a = 5.178 Å, b = 8.409 Å, c = 7.241 Å and β = 99.35° (Nguyen et al., Inorganic Chemistry, 2011; COD 4325287). The relaxed volume is 1.4% larger. In the measured cell, the relaxed fractional coordinates put every atom within 0.04 Å of its measured place."], "notes_on_the_results": {"notes": ["Relaxed Zn₂MoO₄(TeO₃): space group P2_1, 22 atoms in the primitive cell, 14.35 Å³ per atom, 4.91 g/cm³", "Neighbours: Zn1 has 6 O at 2.03 to 2.18 Å [ZnO₆ octahedron, angles 74 to 105°]. Zn2 has 4 O (1 at 1.94, 1 at 1.96 and 2 at 1.98 Å) [ZnO₄ tetrahedron, angles 98 to 123°]. Mo has 4 O at 1.76 to 1.80 Å [MoO₄ tetrahedron]. Te has 3 O (2 at 1.91 and 1 at 1.92 Å) [TeO₃ trigonal pyramid]. O1, O2 and O5 have 1 Te at 1.91 to 1.92 Å and 2 Zn at 1.94 to 2.17 Å. O3, O4, O6 and O7 have 1 Mo at 1.76 to 1.80 Å and 1 Zn at 1.98 to 2.18 Å (Mo–O–Zn 122 to 147°). The shortest Zn–Mo distance is 3.48 Å and Zn–Zn 3.56 Å.", "Formation energy: −1.553 eV per atom, from hcp Zn (space group P6_3/mmc), bcc Mo (space group Im-3m), trigonal Te (space group P3_121) and O₂ molecules.", "D3's coefficients for Mo aren't steady in this crystal. As its lengths go from 85% to 102%, their change moves D3's energy by 25 meV per atom, by the program s-dftd3. In our tests of HSE06+D3, crystals in which it moved by over 8 meV per atom typically came out 2% larger in volume than in r²SCAN+rVV10, and others 3% smaller. So this cell and its energy may be false.", "Magnetism: no moments survive from a start with parallel spins.", "Band gap (PBE+D3): 3.35 eV, indirect, from a point near k = (0, 0.33, 0) to Γ. At their nearest, the two edges' k-points lie 0.25 Å⁻¹ apart. The least direct gap is 3.40 eV, at Γ. Here k is in the reciprocal axes of the conventional cell."], "on_the_method": {"caveats": ["D3's coefficients for Mo aren't steady in this crystal. As its lengths go from 85% to 102%, their change moves D3's energy by 25 meV per atom, by the program s-dftd3. In our tests of HSE06+D3, crystals in which it moved by over 8 meV per atom typically came out 2% larger in volume than in r²SCAN+rVV10, and others 3% smaller. So this cell and its energy may be false.", "D3's coefficients change steeply with this crystal's size, which may have given it a false cell, energy, modulus or magnetic order."]}}, "run_times": {"this_calculation": ["The learned potential PET-MAD, first guess at the structure, which DFT may not use (22 atoms): 12 s on 4 vCPUs (AMD EPYC).", "PBE+D3 single point, 2 runs (22 atoms): 62 s (36 k-points, spin-polarised) and 73 s (120 k-points) on 4 vCPUs (Intel Xeon).", "PBE+D3 relaxation (22 atoms, 36 k-points, 7 steps): 13 s on 16 vCPUs (Intel Xeon).", "PBE+D3 single point with band energies (22 atoms, 36 k-points, bands at 101 k-points): 41 s on 16 vCPUs (Intel Xeon).", "PBE+D3 single point with band energies (22 atoms, 36 k-points, bands at 35 k-points): 64 s on 4 vCPUs (Intel Xeon).", "s-dftd3, D3 dispersion energies at several volumes (22 atoms): 1 s on 4 vCPUs (AMD EPYC).", "Together these used 29 vCPU-minutes."]}}